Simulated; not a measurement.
{"formula": "CaIr2GaSi", "space_group": "P4/nmm", "property": "orbital make-up of the electronic states", "method": {"name": "r²SCAN, with Löwdin's projections of the states", "program": "our DFT code", "known_error": "In our tests on 61 crystals, our DFT code and VASP agreed within 0.05 eV on a centre and 1 point on a share nine times in ten, but another choice of orbitals often changes a share by 10 to 60% of itself, and typically moves a centre by 0.1 eV, or by 0.3 for an early metal's d and 0.7 for a metal's p."}, "notes": ["Our DFT code projects the states on free atoms' orbitals, made orthogonal by Löwdin's method, and our own script averages over energy, so counts and shares are approximate.", "A shell's centre is the mean energy of the middle 80% of its filled states, over all its element's atoms, and its marks are the means around their 10% and 90% points. Its count includes its share of the bonds, so a formally empty shell has one too.", "Energies are from the Fermi level, and states are counted down to −12 eV, or −17 for Ga 4s, Ga 4p and Si 3p. A shell may have gaps between its marks, so its centre is a mean and needn't be a level. Weight in a distant band can pull a mark far out, and the centre too.", "Densities of states are of both spins, and are converged to about 5%, except beside narrow peaks and in dips. Those at the Fermi level are averaged over about 0.1 eV, so beside a steep edge they take in its tail.", "The rest of the states lies in shells that aren't named, such as most elements' outer s, or in no orbital, as between the atoms. Most metals' empty p shells aren't projected on, so their neighbours' counts and shares take in part of that weight.", "The empty d shell of Ca is projected on for the shares, and not for the counts.", "The d shell of Ca is wide enough to take in part of the neighbours' states, so its weight at the Fermi level can be too high.", "These states are calculated without spin–orbit coupling, which would split Ir 5d."], "structure": {"origin_choice": 2, "cell": {"a": 4.126, "c": 10.124}, "sites": [["Ca", "2c", 0.25, 0.25, 0.2475], ["Ir", "2a", 0.75, 0.25, 0], ["Ir", "2c", 0.25, 0.25, 0.6447], ["Ga", "2b", 0.75, 0.25, 0.5], ["Si", "2c", 0.25, 0.25, 0.8782]], "relaxed_in": "r²SCAN", "starting_structure": "a calculated one from the Open Quantum Materials Database"}, "values": {"filled_shells": {"Ir 5d": {"electrons_per_atom": 8.3, "centre_eV": -3.14, "lower_mark_eV": -5.6, "upper_mark_eV": -1.6}, "Ga 4s": {"electrons_per_atom": 1.2, "centre_eV": -7.08, "lower_mark_eV": -9.7, "upper_mark_eV": -2.5}, "Ga 4p": {"electrons_per_atom": 2.2, "centre_eV": -3.95, "lower_mark_eV": -8.0, "upper_mark_eV": -0.8}, "Si 3p": {"electrons_per_atom": 2.9, "centre_eV": -4.43, "lower_mark_eV": -6.4, "upper_mark_eV": -1.4}}, "states_at_the_fermi_level_per_eV_per_atom": 0.29, "mean_states_per_eV_per_atom_in_ranges_from_the_fermi_level": {"−1.5 to 0 eV": 0.36, "−0.3 to 0 eV": 0.29, "0 to 0.3 eV": 0.34, "0 to 1.5 eV": 0.43}, "shares_at_the_fermi_level_percent": {"Ir 5d": 37, "Ga 4p": 21, "Ca 3d": 12, "Si 3p": 11, "Ga 4s": 4, "the rest": 15}, "states_at_the_fermi_level_per_eV_per_atom_of_its_element": {"Ca 3d": 0.18, "Ir 5d": 0.27, "Ga 4s": 0.055, "Ga 4p": 0.3, "Si 3p": 0.16}}, "ground_state": {"method": "r²SCAN", "program": "our DFT code", "energy_above_hull_meV_per_atom": 0, "magnetic_order": "none"}, "notes_on_the_results": {"notes": ["Within 1.5 eV of the Fermi level the density of states, per eV and atom and averaged over about 0.1 eV, is highest (0.67) at −1.45 eV. Within 1.5 eV of the Fermi level it is lowest (0.29) at −0.15 eV."]}, "run_times": {"this_property": ["Our DFT code, r²SCAN single point with density of states, 2 runs (10 atoms, 324 k-points, 1,792-point k-mesh for the density of states): 15 s each on 16 vCPUs (AMD EPYC).", "Of these, the runs added for the analysis of the shells (methods run: r²SCAN) used 4.0 vCPU-minutes.", "Of these, the runs added for the analysis of the Fermi level (methods run: r²SCAN) used 4.0 vCPU-minutes.", "A calculation may also rest on runs that weren't added for it."]}}